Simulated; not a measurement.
{"formula": "Er2Re3Si5", "space_group": "P4/mnc", "property": "Bader charges", "method": {"name": "r²SCAN, with Bader's analysis of the density", "program": "our DFT code", "known_error": "In our tests on ten compounds of lanthanides with 4f in the core, our DFT code's charge on the lanthanide was 0.03 to 0.08 e higher than VASP's, and no other element's differed by more."}, "notes": ["Sites are numbered by element in the order of the structure's list, and are given only where an element's atoms differ by 0.05 e or more.", "A Bader charge is not an oxidation state: in a salt it's usually smaller, and in an alloy it also counts how the atoms share the space.", "Our own script averages the atoms' charges, and gives any maximum of the density on a bond between two like atoms of a non-metal or metalloid to those atoms.", "Electrons between the atoms, as in an electride, count as an atom's unless the density has a maximum there.", "The values leave out spin–orbit coupling.", "The remaining notes are on the crystal's structure and ground state.", "Er is calculated as trivalent, with its 4f electrons held in the core, so their moment and levels are left out. Its PAW file is pslibrary's, regenerated with an added f projector that was set by agreement with VASP.", "The ground state's values with spin–orbit coupling are our DFT code's without it, plus the changes that VASP finds in r²SCAN, since our DFT code can't add it with our PAW files that hold 4f electrons in the core."], "structure": {"cell": {"a": 10.926, "c": 5.46}, "sites": [["Er", "8h", 0.0783, 0.2376, 0], ["Re", "4d", 0, 0.5, 0.25], ["Re", "8h", 0.353, 0.6242, 0], ["Si", "4e", 0, 0, 0.2427], ["Si", "8g", 0.1723, 0.6723, 0.25], ["Si", "8h", 0.1863, 0.4728, 0]], "relaxed_in": "r²SCAN", "starting_structure": "a calculated one from the Materials Project"}, "values": {"mean_charges_e": {"Er": 1.62, "Re": -0.85, "Si": -0.14}, "charges_of_unlike_sites_e": {"Re1": -0.77, "Re2": -0.89, "Si1": -0.42, "Si2": -0.1, "Si3": -0.04}, "mean_basin_volumes_Å3": {"Er": 14.9, "Re": 19.4, "Si": 15.0}}, "ground_state": {"method": "r²SCAN", "program": "our DFT code", "energy_above_hull_meV_per_atom": 0, "magnetic_order_without_4f_moments": "none"}, "run_times": {"this_property": ["Our DFT code, r²SCAN single point with Bader charges (40 atoms, 160 k-points): 74 s on 16 vCPUs (AMD EPYC)."]}}